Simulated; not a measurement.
{"formula": "CaBi2PtO6", "space_group": "R3", "property": "orbital make-up of the electronic states", "method": {"name": "r²SCAN, with Löwdin's projections of the states", "program": "our DFT code", "known_error": "In our tests on 61 crystals, our DFT code and VASP agreed within 0.05 eV on a centre and 1 point on a share nine times in ten, but another choice of orbitals often changes a share by 10 to 60% of itself, and typically moves a centre by 0.1 eV, or by 0.3 for an early metal's d and 0.7 for a metal's p."}, "notes": ["Our DFT code projects the states on free atoms' orbitals, made orthogonal by Löwdin's method, and our own script averages over energy, so counts and shares are approximate.", "A shell's centre is the mean energy of the middle 80% of its filled states, over all its element's atoms, and its marks are the means around their 10% and 90% points. Its count includes its share of the bonds, so a formally empty shell has one too.", "What a shell has below the lowest energy that is counted, as in the 2s bands of N, O and F, is left out, so its count can be short.", "Energies are from the valence-band top, and states are counted down to −12 eV, or −17 for Bi 6s. A shell may have gaps between its marks, so its centre is a mean and needn't be a level. Weight in a distant band can pull a mark far out, and the centre too.", "The shares of the highest filled and the lowest empty state are means over any states that are degenerate with them. Those within 0.3 eV can differ, since a flatter band nearby can outweigh that state.", "The rest of the states lies in shells that aren't named, such as most elements' outer s, or in no orbital, as between the atoms. Most metals' empty p shells aren't projected on, so their neighbours' counts and shares take in part of that weight.", "The empty d shell of Ca is projected on for the shares, and not for the counts.", "The d shell of Ca is wide enough to take in part of the neighbours' states, so its weight in the filled states can be too high.", "These states are calculated without spin–orbit coupling, which would split Bi 6p and Pt 5d.", "The remaining notes are on the crystal's structure and ground state.", "In our tests on compounds of Rh, Ir, Pd, Pt or Au with oxygen or a halogen, the gap in r²SCAN was typically 30 to 50% narrower than HSE06's, which may itself be too wide.", "With spin–orbit coupling a gap in r²SCAN is usually too narrow, so it needn't be nearer the real one than the gap without."], "structure": {"cell": {"a": 5.812, "c": 14.551}, "sites": [["Ca", "3a", 0, 0, 0], ["Bi", "3a", 0, 0, 0.2181], ["Bi", "3a", 0, 0, 0.7251], ["Pt", "3a", 0, 0, 0.5145], ["O", "9b", 0.0073, 0.412, 0.7774], ["O", "9b", 0.0473, 0.7636, 0.6014]], "relaxed_in": "r²SCAN", "starting_structure": "a calculated one from the Alexandria database"}, "values": {"filled_shells": {"Bi 6s": {"electrons_per_atom": 1.8, "centre_eV": -9.29, "lower_mark_eV": -10.6, "upper_mark_eV": -2.2}, "Bi 6p": {"electrons_per_atom": 1.4, "centre_eV": -4.02, "lower_mark_eV": -6.2, "upper_mark_eV": -1.3}, "Pt 5d": {"electrons_per_atom": 7.6, "centre_eV": -3.81, "lower_mark_eV": -6.2, "upper_mark_eV": -0.5}, "O 2p": {"electrons_per_atom": 5.0, "centre_eV": -3.37, "lower_mark_eV": -6.1, "upper_mark_eV": -1.1}}, "shares_within_0.3_eV_of_the_valence_band_top_percent": {"O 2p": 56, "Pt 5d": 30, "Bi 6s": 7, "Bi 6p": 4, "Ca 3d": 1, "the rest": 2}, "shares_within_0.3_eV_of_the_conduction_band_bottom_percent": {"Pt 5d": 30, "Bi 6p": 29, "O 2p": 21, "Ca 3d": 1, "Bi 6s": 1, "the rest": 17}, "shares_of_the_highest_filled_state_percent": {"O 2p": 62, "Pt 5d": 25, "Bi 6s": 7, "Bi 6p": 4, "the rest": 2}, "shares_of_the_lowest_empty_state_percent": {"Bi 6p": 33, "Pt 5d": 28, "O 2p": 18, "Ca 3d": 1, "the rest": 20}}, "ground_state": {"method": "r²SCAN", "program": "our DFT code", "energy_above_hull_meV_per_atom": 60, "magnetic_order": "none"}, "run_times": {"this_property": ["Our DFT code, r²SCAN single point with density of states, 2 runs (10 atoms, 6×6×6 k-mesh, 12×12×12 k-mesh for the density of states): 20 to 26 s each on 16 vCPUs (AMD EPYC).", "Of these, the runs added for the analysis of the shells (methods run: r²SCAN) used 6.9 vCPU-minutes.", "Of these, the runs added for the analysis of the band edges (methods run: r²SCAN) used 5.3 vCPU-minutes.", "A calculation may also rest on runs that weren't added for it."]}}